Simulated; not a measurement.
{"formula": "Sr2PdPt3Sb4", "space_group": "P-4m2", "property": "Bader charges", "method": {"name": "r²SCAN, with Bader's analysis of the density", "program": "our DFT code", "known_error": "In our tests on over 100 crystals, our DFT code's and VASP's mean charges of an element differed by 0.01 e in the median, and by about 0.3 e at most, in perchlorates, where our DFT code's match a calculation with all the electrons."}, "notes": ["Sites are numbered by element in the order of the structure's list, and are given only where an element's atoms differ by 0.05 e or more.", "A Bader charge is not an oxidation state: in a salt it's usually smaller, and in an alloy it also counts how the atoms share the space.", "Our own script averages the atoms' charges, and gives any maximum of the density on a bond between two like atoms of a non-metal or metalloid to those atoms.", "Electrons between the atoms, as in an electride, count as an atom's unless the density has a maximum there.", "The values leave out spin–orbit coupling."], "values": {"mean_charges_e": {"Sr": 1.45, "Pd": -0.53, "Pt": -1.11, "Sb": 0.24}, "charges_of_unlike_sites_e": {"Pt1": -0.98, "Pt2": -1.18, "Sb1": 0.35, "Sb2": 0.35, "Sb3": 0.13}, "mean_basin_volumes_Å3": {"Sr": 19.3, "Pd": 21.6, "Pt": 26.2, "Sb": 23.8}}, "structure": {"cell": {"a": 4.691, "c": 10.634}, "sites": [["Sr", "2g", 0, 0.5, 0.2402], ["Pd", "1a", 0, 0, 0], ["Pt", "1b", 0.5, 0.5, 0], ["Pt", "2g", 0, 0.5, 0.6243], ["Sb", "1c", 0.5, 0.5, 0.5], ["Sb", "1d", 0, 0, 0.5], ["Sb", "2g", 0, 0.5, 0.8729]], "relaxed_in": "r²SCAN", "starting_structure": "a calculated one from the Alexandria database"}, "ground_state": {"method": "r²SCAN", "program": "our DFT code", "energy_above_hull_meV_per_atom": 0, "magnetic_order": "none"}, "run_times": {"this_property": ["Our DFT code, r²SCAN single point with Bader charges (10 atoms, 384 k-points): 51 s on 4 vCPUs (AMD EPYC)."]}}